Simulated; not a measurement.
{"formula": "Mo5As4", "space_group": "I4/m", "property": "surface energy and work function", "of": {"face": "(1 1 0)", "termination": "As, with Mo at 0.15 Å beneath it as cut"}, "method": {"name": "r²SCAN on a slab", "program": "dft", "known_error": "In our r²SCAN tests, work functions were 0.2 eV too low on average and up to 0.7 (37 faces of 16 crystals), and five elements' mean surface energies within 21% of measurement; compounds' are untested."}, "notes": ["The surface stress is rough: in our test on one face of a metal, it went from 0.8 to 1.9 N/m with the mesh and the thickness.", "The cut breaks 8.9 Mo–As (2.49 Å) and 8.9 Mo–Mo (3.14 Å) bonds per nm², for the two new faces together.", "The slab is bare and stoichiometric. A learned potential (PET-OMat) chose its cut and starting positions, from which r²SCAN relaxed it. A reconstruction may have been missed, and no other thickness was tried."], "caution": "The crystal's structure or ground state is in some doubt; see the notes after the results.", "structure": {"cell": {"a": 9.619, "c": 3.296}, "sites": [["Mo", "2a", 0, 0, 0], ["Mo", "8h", 0.2989, 0.38, 0], ["As", "8h", 0.0579, 0.2847, 0]], "relaxed_in": "r²SCAN", "starting_structure": "a calculated one from the Materials Project", "slab": {"atoms": 18, "thickness_A": 13.6, "surface_cell": {"a": 3.3, "b": 7.0, "gamma": 76.4}}}, "values": {"surface_energy_J_per_m2": 1.05, "work_function_eV": 4.19, "tensile_surface_stress_averaged_over_directions_N_per_m": 0.5, "outer_atoms_move_out_from_slab_middle_A": {"As": 0.09}}, "ground_state": {"method": "r²SCAN", "program": "dft", "energy_above_hull_meV_per_atom": 0, "magnetic_order": "none"}, "notes_on_the_results": {"notes": ["The remaining notes are on the crystal's structure and ground state.", "Learned potentials relaxed some other structures of this formula and put them higher, and DFT didn't calculate them, so one may still be lower."]}, "run_times": {"this_property": ["The learned potential PET-OMat, first guess at the structure, which DFT may not use (9 atoms): 8 s on 4 vCPUs (AMD EPYC).", "The learned potential PET-OMat, screening and relaxations of candidate slabs, 3 runs (at most 112 atoms): from 41 s (1 face) to 4.0 min (14 faces) on 16 vCPUs, summing to 5.4 min.", "r²SCAN relaxation in a fixed cell, 3 runs (cell with vacuum): from 38 s (18 atoms, 66 k-points, 7 steps) to 2.4 min (36 atoms, 33 k-points, 10 steps) on 16 vCPUs (AMD EPYC), summing to 4.1 min.", "r²SCAN single point, 6 runs: from 31 s (18 atoms, 136 k-points, cell with vacuum) to 68 s (36 atoms, 68 k-points, cell with vacuum) on 16 vCPUs (AMD EPYC), summing to 4.0 min.", "Together these used 3.6 vCPU-hours.", "These runs were for 3 cuts of its faces together."]}}